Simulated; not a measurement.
{"formula": "KTl(BH4)2", "space_group": "R-3m", "property": "refractive index and optical absorption", "method": {"name": "r²SCAN by independent particles, moved to HSE06's gap, without excitons, local fields, phonons or spin–orbit coupling", "program": "dft", "known_error": "In our tests on 54 crystals with direct gaps over 1.2 eV, it missed the refractive index measured below the gap by 3% on average, while Abbe numbers were about a quarter too high, and absorption near the edge was often only half the measured."}, "notes": ["If p, d or f levels of Tl form a band edge, spin–orbit coupling mixes them, which can shrink the spread between polarisations.", "The onsets share the error of HSE06's gap. In our tests on 56 compounds of Tl, Pb or Bi, HSE06 without spin–orbit coupling missed the measured gap by 0.5 eV on average, and was usually too wide.", "Coordinates of k are in the reciprocal axes of the conventional cell.", "The remaining notes are on the crystal's structure and ground state.", "The gap in r²SCAN is typically 20 to 30% too narrow, by our tests.", "With spin–orbit coupling a gap in r²SCAN is usually too narrow, so it needn't be nearer the real one than the gap without."], "caution": "Some of these results are doubtful; see the notes after them.", "values": {"refractive_index_at_long_wavelengths": 1.71, "electronic_permittivity": 2.92, "refractive_index_at_589_nm": 1.74, "birefringence_at_long_wavelengths": 0.003, "birefringence_at_589_nm": 0.003, "abbe_number": 31, "onset_of_direct_absorption_at_1_per_μm_eV": 5.79, "onset_above_band_gap_eV": 0.42, "onset_of_direct_absorption_at_10_per_μm_eV": 6.0, "direct_absorption_at_589_nm_per_μm": 0, "efficiency_of_an_ideal_solar_cell_0.5_μm_thick_by_direct_absorption_percent": 0.0}, "structure": {"cell": {"a": 4.803, "c": 22.448}, "sites": [["K", "3a", 0, 0, 0], ["Tl", "3b", 0, 0, 0.5], ["B", "6c", 0, 0, 0.2541], ["H", "6c", 0, 0, 0.3087], ["H", "18h", 0.1386, 0.8614, 0.7645]], "relaxed_in": "r²SCAN", "starting_structure": "a calculated one, made by putting other elements into a structure from the Materials Project or the Crystallography Open Database and relaxing it with the learned potential PET-OMat"}, "ground_state": {"method": "r²SCAN", "program": "dft", "energy_above_hull_meV_per_atom": 3, "magnetic_order": "none"}, "notes_on_the_results": {"notes": ["Every transition is moved up by 0.61 eV, which makes the least direct gap 5.69 eV, as in HSE06. The band gap in HSE06 is 5.37 eV, and without phonons nothing is absorbed between the two.", "The transition across r²SCAN's least direct gap, at the zone-boundary point k = (0, 0, 1.5), is allowed: its Kane energy 2|p|²/m is 1.52 eV, as a mean over polarisations (0.00 across c and 4.6 along c).", "Some polarisation reaches 1 per μm at 5.71 eV, and at 5.95 eV all of them do, a spread of 0.24 eV. By axis, it is first reached at 5.95 eV across c and 5.71 eV along c.", "Up to 13 eV, the mean ε₂, smoothed by 0.1 eV, has peaks of 6.5 at 7.3 eV and 4.3 at 9.5 eV.", "Spin–orbit coupling, which is left out, narrows the least direct gap by 0.46 eV, and may move the onsets by as much."]}, "run_times": {"this_property": ["HSE06 single point with band energies (12 atoms, 32 k-points, bands at 2 k-points): 7 s on 16 vCPUs (Intel Xeon).", "r²SCAN single point with independent-particle optics (12 atoms, 108 k-points, 52 bands, k·p interpolation between the k-points): 19 s on 4 vCPUs (Intel Xeon).", "r²SCAN single point with independent-particle optics (12 atoms, 108 k-points, 1 k-point for the optics, 23 empty bands): 7 s on 4 vCPUs (Intel Xeon).", "Together these used 3.6 vCPU-minutes."]}}